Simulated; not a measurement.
{"material": "amorphous Si₆₉Sr₃₁ oxynitride with 60% N", "family": "silicate glasses and oxynitrides", "design": {"base": "Si", "second": "Sr", "second_percent": 31, "third": null, "third_percent": 0, "fourth": null, "fourth_percent": 0, "nitrogen": 60}, "nominal_atomic_percent": {"N": 33.91, "O": 22.61, "Si": 30.0, "Sr": 13.48}, "method": "The learned potential PET-MAD-S 1.6 cooled 6 melts of about 100 atoms (starting temperature 3700 to 4300 K) at 82 to 95 K/ps, with its pressure corrected to DFT's, to 45% of their starting temperature, and then to 300 K in a few ps. r²SCAN+rVV10 then relaxed each glass's atoms and volume at 0 K. Springs kept the hot anions from pairing. So fast a quench leaves more disorder than a real glass has, and the composition may really crystallise or unmix. VASP then calculated the cells in r²SCAN+rVV10 at one k-point, without spin. A cell counts as relaxed if no force is over 0.15 eV/Å. A learned potential proposes how the ions follow a strain or a field, and directions in which it slides are pinned. That can leave one cell's modulus a fifth too high. The moduli are Voigt's averages, an upper bound. Neighbours are counted within 1.32 times the cation's usual distance to its three nearest anions, and their means are over the cations. The mean bond length averages each kind of bond's median. The formation energy is from the elements' crystals and molecules, whose runs had their own cutoff and k-meshes, with no correction. The electrons' responses are plain r²SCAN's. The spectrum is of independent electrons on a finer mesh, with the empty bands raised by HSE06's shift. Tauc's line is fitted where α is 30,000 to 200,000 per cm, and no gap is given where it ends well below the cells' lowest transitions. The index is at 633 nm, from ε∞ in a finite field, with that spectrum's dispersion.", "check_against_measurements": {"summary": "Against measurements on dense films and bulk glasses of oxides and oxynitrides, this method's mean error, and its root-mean-square error in a change, were: density 1% low and 5% (45 cases); Young's modulus 18% low and 21% (29 cases); index 1% high and 3% (34 cases); dielectric constant κ 3% low and 37% (76 cases); Tauc gap 13% low and 23% (31 cases, and 1 with no value). Over amorphous materials of all sorts, they were 1% high and 2% for 50 bond lengths, and 1% high and 13% for 53 coordination numbers. No formation energy or thermal conductivity was compared.", "properties": {"density": {"bar": "met", "least_change_taken_as_resolved": "12%"}, "Young's modulus": {"bar": "missed, with an error in a change of 21% (23% among films), against a bar of 11% and 64% for predicting no change", "least_change_taken_as_resolved": "26%"}, "refractive index": {"bar": "missed, with an error in a change of 4.1% among films, against a bar of 3.5% and 19% for predicting no change", "least_change_taken_as_resolved": "7%"}, "dielectric constant κ": {"bar": "missed, with an error in a change of 37% (45% among films), against a bar of 15% and 90% for predicting no change", "least_change_taken_as_resolved": "45%"}, "Tauc gap": {"bar": "missed, with an error in a change of 23%, against a bar of 9% and 39% for predicting no change", "least_change_taken_as_resolved": "26%"}, "mean bond length": {"bar": "missed, with an error in a change of 2.7% among films, against a bar of 2% and 22% for predicting no change", "least_change_taken_as_resolved": "4%"}, "mean coordination number": {"bar": "missed, with an error in a change of 13% (15% among films), against a bar of 10% and 69% for predicting no change", "least_change_taken_as_resolved": "17%"}}}, "density_g_per_cm3": {"mean": 3.497, "standard_error": 0.046, "cells": 6}, "youngs_modulus_gpa": {"mean": 122.358, "standard_error": 7.217, "cells": 6}, "refractive_index": {"mean": 1.872, "standard_error": 0.009, "cells": 4}, "static_dielectric_constant": {"mean": 10.12, "standard_error": 0.22, "cells": 4}, "tauc_gap_ev": {"mean": 4.584, "standard_error": 0.023, "cells": 4}, "mean_coordination": {"mean": 4.912, "standard_error": 0.038, "cells": 6}, "mean_bond_length_angstrom": {"mean": 2.138, "standard_error": 0.009, "cells": 6}, "formation_energy_ev_per_atom": {"mean": -1.96, "standard_error": 0.015, "cells": 6}, "reuss_lower_bound_on_youngs_modulus_gpa": 115.474, "neighbours": {"N": {"Si": {"number": 2.412, "median_distance_angstrom": 1.723}, "Sr": {"number": 1.554, "median_distance_angstrom": 2.739}}, "O": {"Si": {"number": 1.674, "median_distance_angstrom": 1.664}, "Sr": {"number": 1.83, "median_distance_angstrom": 2.624}}, "Si": {"N": {"number": 2.733, "median_distance_angstrom": 1.723}, "O": {"number": 1.256, "median_distance_angstrom": 1.664}}, "Sr": {"N": {"number": 3.914, "median_distance_angstrom": 2.739}, "O": {"number": 3.049, "median_distance_angstrom": 2.624}}}, "spectrum": {"note": "Near and below the gap it includes the defect states that so fast a quench leaves.", "photon_energy_ev": [3.6, 4.1, 4.6, 5.1, 5.6, 6.1, 6.6, 7.1, 7.6], "epsilon_2": [0.001, 0.015, 0.052, 0.187, 0.5, 0.921, 1.534, 2.051, 2.631]}, "notes_on_the_results": {"remarks": ["HSE06's highest filled and lowest empty levels at Γ, which may be a defect's, lie 3.68, 3.65, 3.98, 4.08 eV apart in the cells. It puts the six levels on each side of the gap 0.92 eV further apart, on average, than r²SCAN does.", "Tauc's line is fitted to the cells' mean r²SCAN spectrum of independent electrons, raised by that much, where α is 30,000 to 200,000 cm⁻¹. α first reaches 10,000 cm⁻¹ at 4.80 eV and 100,000 cm⁻¹ at 5.90 eV.", "The cells' own indices are 1.879, 1.853, 1.864, 1.893, and those cells' mean density is 3.516 g/cm³."]}, "run_times": ["melt and quench on the learned potential PET-MAD-S 1.6 (with VASP's single points, to correct its pressure), 6 runs (99 to 101 atoms): 5,174 to 9,501 s each on 4 vCPUs (AMD EPYC).", "r²SCAN+rVV10 relaxation in VASP, 6 runs (99 to 101 atoms): 253 to 1,613 s each on 16 vCPUs (AMD EPYC, Intel Xeon).", "r²SCAN response to a field in VASP, 4 runs (99 to 101 atoms): 626 to 1,836 s each on 16 vCPUs (AMD EPYC, Intel Xeon).", "r²SCAN+rVV10 force constants in VASP, 4 runs (99 to 101 atoms): 489 to 647 s each on 16 vCPUs (AMD EPYC).", "r²SCAN+rVV10 elastic constants in VASP, 6 runs (99 to 101 atoms): 736 to 1,377 s each on 16 vCPUs (AMD EPYC, Intel Xeon).", "HSE06 levels in VASP, 4 runs (99 to 101 atoms): 121 to 207 s each on 16 vCPUs (AMD EPYC, Intel Xeon).", "r²SCAN optical spectrum in VASP, 4 runs (99 to 101 atoms): 504 to 811 s each on 16 vCPUs (AMD EPYC)."]}